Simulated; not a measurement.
{"formula": "InGa2Sn2", "space_group": "I4/mmm", "property": "electric field gradients and quadrupole couplings", "method": {"name": "r²SCAN", "program": "dft", "known_error": "In our tests on 74 crystals, 83 quadrupole couplings of various elements lay typically 10% from the measured ones, and within 25% four times in five, though small ones can be far off."}, "notes": ["The gradients are for atoms at rest. Vzz is the tensor's principal value of largest size. A coupling is the size of eQVzz/h, for the isotope's tabulated quadrupole moment Q (Stone, IAEA, INDC(NDS)-0833, 2021).", "Spin–orbit coupling is left out, which can move the gradients at and beside In and Sn. In our tests it moved some heavy elements' by next to nothing, and Bi's in Bi₂Se₃ by over half.", "The remaining notes are on the crystal's structure and ground state.", "r²SCAN puts grey tin, the reference for Sn, about 0.1 eV per atom too far below white tin, the metal (against the real difference in Mehl et al., arXiv:2010.07168). So a metal's formation energy can be about 0.1 eV too high for each Sn atom, as our fit to measured intermetallics also finds, with a wide scatter. That changes its energy above the hull only where elemental Sn is a competing phase."], "caution": "Some of these results are doubtful; see the notes after them.", "structure": {"cell": {"a": 4.854, "c": 10.775}, "sites": [["In", "2a", 0, 0, 0], ["Ga", "4e", 0, 0, 0.3865], ["Sn", "4d", 0, 0.5, 0.25]], "relaxed_in": "r²SCAN", "starting_structure": "a calculated one from the Alexandria database"}, "values": {"sites": {"In": {"Vzz_1e21_V_per_m2": -2.59, "asymmetry": 0.0, "isotope": "115In", "quadrupole_coupling_size_MHz": 48.3, "highest_NQR_line_MHz": 8.05}, "Ga": {"Vzz_1e21_V_per_m2": -7.33, "asymmetry": 0.0, "Vzz_axis": "along c (towards a neighbouring Ga)", "isotope": "69Ga", "quadrupole_coupling_size_MHz": 30.3, "highest_NQR_line_MHz": 15.1}, "Sn": {"Vzz_1e21_V_per_m2": -8.01, "asymmetry": 0.0}}}, "ground_state": {"method": "r²SCAN", "program": "dft", "energy_above_hull_meV_per_atom": 126, "magnetic_order": "none"}, "notes_on_the_results": {"notes": ["By Löwdin's projections, Ga's p orbital along the axis of Vzz holds 0.79 electrons, and the two across it 0.68 each on average. These counts move charge from anions to cations, so they compare only between sites with like neighbours, and to about 0.03 electron. In our tests an imbalance of under 0.2 electron followed the gradient poorly.", "At In and Sn, a coarser mesh of k-points may change the gradient by up to a quarter, or by 0.04 × 10²¹ V/m² where it is small."]}, "run_times": {"this_property": ["r²SCAN single point with electric field gradients, 2 runs (5 atoms): 39 s (1,600 k-points) and 47 s (3,200 k-points) on 4 vCPUs (Intel Xeon).", "r²SCAN single point (5 atoms, 800 k-points): 31 s on 4 vCPUs (Intel Xeon).", "Together these used 7.8 vCPU-minutes."]}}